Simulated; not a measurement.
{"series": "Permittivity and gap: anatase TiO₂ with 1 M for Ti in 8 formula units, as a (101) film at −2% biaxial strain", "what_changes": "M", "about": "These values are gathered from the members' own records, and the series may have further members that aren't given here. A pair of members is compared in the methods that have both. The methods disagree on it if two put it in opposite orders, each by more than any stated margin, and it's otherwise too close to tell if one is within that margin. Signs are counted likewise. A percentage is null where the mean size is within the margin. Agreement between methods doesn't show that they're right.", "quantities": [{"quantity": "1000 over the static permittivity normal to the film", "methods_and_checks": ["DFT in VASP at 0 K, in small ordered cells, from structures that the learned potential PET-MAD proposed. Each functional has its own relaxations. A ferroelectric cell's permittivity is that of one frozen domain. So a dopant or strain that makes it more polar can lower it here, and yet raise it at room temperature, by bringing the Curie point nearer. No such permittivity has a check against measurements. Of the checks against measurements that bear on such cells, r²SCAN+rVV10 passed 1 and missed 4, as the members' records say. It missed the check of changes with doping and alloying. A doped cell is one arrangement in one shape of cell, either of which can decide the sign of a change."], "members": [{"member": "Hf", "note": "By formal charges, its ions' shifts give a polarisation in µC/cm² of 1.7 in r²SCAN+rVV10, 1.9 in PBEsol and 1.6 in the LDA. Its own record lists a doubt.", "r²SCAN+rVV10": 15.5, "PBEsol": 13.6, "LDA": 16.3}, {"member": "Si", "note": "By formal charges, its ions' shifts give a polarisation in µC/cm² of 1.7 in r²SCAN+rVV10, 1.8 in PBEsol and 1.7 in the LDA.", "r²SCAN+rVV10": 22.6, "PBEsol": 21.7, "LDA": 25.5}, {"member": "Sn", "note": "By formal charges, its ions' shifts give a polarisation in µC/cm² of 1.1 in r²SCAN+rVV10, 1.3 in PBEsol and 1.1 in the LDA.", "r²SCAN+rVV10": 17.1, "PBEsol": 15.0, "LDA": 18.7}, {"member": "Zr", "note": "By formal charges, its ions' shifts give a polarisation in µC/cm² of 1.8 in r²SCAN+rVV10, 2 in PBEsol and 1.6 in the LDA. Its own record lists a doubt.", "r²SCAN+rVV10": 15.4, "PBEsol": 13.7, "LDA": 16.1}], "agreement": {"margin": 0.4, "all methods": {"on_each_member's_sign": {"agree": 4, "disagree": 0}, "on_each_pair's_order": {"agree": 5, "disagree": 0, "too_close_to_tell": 1}}, "PBEsol against r²SCAN+rVV10": {"on_each_member's_sign": {"agree": 4, "disagree": 0}, "on_each_pair's_order": {"agree": 5, "disagree": 0, "too_close_to_tell": 1}, "mean_difference": -1.65, "mean_absolute_difference_as_percent_of_the_mean_size": 9.3, "mean_absolute_difference_in_changes_between_members_as_percent_of_their_mean_size": 16.4}, "LDA against r²SCAN+rVV10": {"on_each_member's_sign": {"agree": 4, "disagree": 0}, "on_each_pair's_order": {"agree": 5, "disagree": 0, "too_close_to_tell": 1}, "mean_difference": 1.5, "mean_absolute_difference_as_percent_of_the_mean_size": 8.5, "mean_absolute_difference_in_changes_between_members_as_percent_of_their_mean_size": 31.9}}}, {"quantity": "1000 over the mean static permittivity", "methods_and_checks": ["DFT in VASP at 0 K, in small ordered cells, from structures that the learned potential PET-MAD proposed. Each functional has its own relaxations. A ferroelectric cell's permittivity is that of one frozen domain. So a dopant or strain that makes it more polar can lower it here, and yet raise it at room temperature, by bringing the Curie point nearer. No such permittivity has a check against measurements. Of the checks against measurements that bear on such cells, r²SCAN+rVV10 passed 1 and missed 4, as the members' records say. It missed the check of changes with doping and alloying. A doped cell is one arrangement in one shape of cell, either of which can decide the sign of a change."], "members": [{"member": "Hf", "note": "By formal charges, its ions' shifts give a polarisation in µC/cm² of 1.7 in r²SCAN+rVV10, 1.9 in PBEsol and 1.6 in the LDA. Its own record lists a doubt.", "r²SCAN+rVV10": 23.2, "PBEsol": 21.1, "LDA": 24.4}, {"member": "Si", "note": "By formal charges, its ions' shifts give a polarisation in µC/cm² of 1.7 in r²SCAN+rVV10, 1.8 in PBEsol and 1.7 in the LDA.", "r²SCAN+rVV10": 30.4, "PBEsol": 29.1, "LDA": 32.9}, {"member": "Sn", "note": "By formal charges, its ions' shifts give a polarisation in µC/cm² of 1.1 in r²SCAN+rVV10, 1.3 in PBEsol and 1.1 in the LDA.", "r²SCAN+rVV10": 25.4, "PBEsol": 23.1, "LDA": 27.3}, {"member": "Zr", "note": "By formal charges, its ions' shifts give a polarisation in µC/cm² of 1.8 in r²SCAN+rVV10, 2 in PBEsol and 1.6 in the LDA. Its own record lists a doubt.", "r²SCAN+rVV10": 22.8, "PBEsol": 21.0, "LDA": 24.1}], "agreement": {"margin": 0.4, "all methods": {"on_each_member's_sign": {"agree": 4, "disagree": 0}, "on_each_pair's_order": {"agree": 5, "disagree": 0, "too_close_to_tell": 1}}, "PBEsol against r²SCAN+rVV10": {"on_each_member's_sign": {"agree": 4, "disagree": 0}, "on_each_pair's_order": {"agree": 5, "disagree": 0, "too_close_to_tell": 1}, "mean_difference": -1.87, "mean_absolute_difference_as_percent_of_the_mean_size": 7.4, "mean_absolute_difference_in_changes_between_members_as_percent_of_their_mean_size": 13.2}, "LDA against r²SCAN+rVV10": {"on_each_member's_sign": {"agree": 4, "disagree": 0}, "on_each_pair's_order": {"agree": 5, "disagree": 0, "too_close_to_tell": 1}, "mean_difference": 1.73, "mean_absolute_difference_as_percent_of_the_mean_size": 6.8, "mean_absolute_difference_in_changes_between_members_as_percent_of_their_mean_size": 18.0}}}, {"quantity": "the permittivity between fields of ±1 MV/cm normal to the film", "methods_and_checks": ["DFT in VASP at 0 K, in small ordered cells, from structures that the learned potential PET-MAD proposed. Each functional has its own relaxations. Of the checks against measurements that bear on such cells, r²SCAN+rVV10 passed none and missed 1, as the members' records say. A doped cell is one arrangement in one shape of cell, either of which can decide the sign of a change."], "members": [{"member": "Hf", "note": "Its own record lists a doubt.", "r²SCAN+rVV10": 66.0, "PBEsol": 78.5, "LDA": 61.5}, {"member": "Si", "r²SCAN+rVV10": 44.1, "PBEsol": 45.9, "LDA": 39.1}, {"member": "Sn", "r²SCAN+rVV10": 58.2, "PBEsol": 65.4, "LDA": 52.8}, {"member": "Zr", "note": "Its own record lists a doubt.", "r²SCAN+rVV10": 68.3, "PBEsol": 82.5, "LDA": 62.8}], "agreement": {"margin": 1.9, "all methods": {"on_each_member's_sign": {"agree": 4, "disagree": 0}, "on_each_pair's_order": {"agree": 5, "disagree": 0, "too_close_to_tell": 1}}, "PBEsol against r²SCAN+rVV10": {"on_each_member's_sign": {"agree": 4, "disagree": 0}, "on_each_pair's_order": {"agree": 6, "disagree": 0}, "mean_difference": 8.93, "mean_absolute_difference_as_percent_of_the_mean_size": 15.1, "mean_absolute_difference_in_changes_between_members_as_percent_of_their_mean_size": 52.9}, "LDA against r²SCAN+rVV10": {"on_each_member's_sign": {"agree": 4, "disagree": 0}, "on_each_pair's_order": {"agree": 5, "disagree": 0, "too_close_to_tell": 1}, "mean_difference": -5.1, "mean_absolute_difference_as_percent_of_the_mean_size": 8.6, "mean_absolute_difference_in_changes_between_members_as_percent_of_their_mean_size": 4.2}}}, {"quantity": "the gap, in eV", "methods_and_checks": ["DFT in VASP at 0 K, in small ordered cells, from structures that the learned potential PET-MAD proposed. Each functional has its own relaxations, but for the hybrids and any G₀W₀, which are on the r²SCAN+rVV10 structures. Of the checks against measurements that bear on such cells, HSE06 passed 1 and missed none, as the members' records say. A doped cell is one arrangement in one shape of cell, either of which can decide the sign of a change."], "members": [{"member": "Hf", "note": "Its own record lists a doubt.", "r²SCAN+rVV10": 2.61, "PBEsol": 2.23, "LDA": 2.21, "HSE06": 3.77, "dielectric-dependent hybrid": 3.67}, {"member": "Si", "r²SCAN+rVV10": 2.26, "PBEsol": 1.9, "LDA": 1.89, "HSE06": 3.42, "dielectric-dependent hybrid": 3.32}, {"member": "Sn", "r²SCAN+rVV10": 2.6, "PBEsol": 2.2, "LDA": 2.19, "HSE06": 3.77, "dielectric-dependent hybrid": 3.67}, {"member": "Zr", "note": "Its own record lists a doubt.", "r²SCAN+rVV10": 2.62, "PBEsol": 2.23, "LDA": 2.21, "HSE06": 3.77, "dielectric-dependent hybrid": 3.67}], "agreement": {"margin": 0.02, "all methods": {"on_each_member's_sign": {"agree": 4, "disagree": 0}, "on_each_pair's_order": {"agree": 3, "disagree": 0, "too_close_to_tell": 3}}, "PBEsol against r²SCAN+rVV10": {"on_each_member's_sign": {"agree": 4, "disagree": 0}, "on_each_pair's_order": {"agree": 3, "disagree": 0, "too_close_to_tell": 3}, "mean_difference": -0.382, "mean_absolute_difference_as_percent_of_the_mean_size": 15.2, "mean_absolute_difference_in_changes_between_members_as_percent_of_their_mean_size": 11.9}, "LDA against r²SCAN+rVV10": {"on_each_member's_sign": {"agree": 4, "disagree": 0}, "on_each_pair's_order": {"agree": 3, "disagree": 0, "too_close_to_tell": 3}, "mean_difference": -0.398, "mean_absolute_difference_as_percent_of_the_mean_size": 15.8, "mean_absolute_difference_in_changes_between_members_as_percent_of_their_mean_size": 11.9}, "HSE06 against r²SCAN+rVV10": {"on_each_member's_sign": {"agree": 4, "disagree": 0}, "on_each_pair's_order": {"agree": 3, "disagree": 0, "too_close_to_tell": 3}, "mean_difference": 1.16, "mean_absolute_difference_as_percent_of_the_mean_size": 46.0, "mean_absolute_difference_in_changes_between_members_as_percent_of_their_mean_size": 5.5}, "dielectric-dependent hybrid against r²SCAN+rVV10": {"on_each_member's_sign": {"agree": 4, "disagree": 0}, "on_each_pair's_order": {"agree": 3, "disagree": 0, "too_close_to_tell": 3}, "mean_difference": 1.06, "mean_absolute_difference_as_percent_of_the_mean_size": 42.0, "mean_absolute_difference_in_changes_between_members_as_percent_of_their_mean_size": 5.5}}}]}